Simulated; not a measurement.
{"formula": "CoMnS4", "space_group": "P2_1/c", "property": "band gap", "method": {"name": "HSE06, without phonons or spin–orbit coupling", "program": "dft", "known_error": "In our tests on 44 magnetic insulators of 3d metals, HSE06 missed the measured gap, mostly an edge of absorption, by 0.7 eV on average, and was usually too wide."}, "notes": ["The least direct gap is taken within one spin.", "HSE06's band edges were sought on its k-mesh, at points where the ground state's bands lie at or near their edges, and where its own levels pointed to a narrower gap. So a place that symmetry doesn't fix is usually taken from those bands, and is only rough.", "HSE06 can open a false gap in a magnetic chalcogenide, pnictide or intermetallic compound of V, Cr, Fe, Co or Ni that is really a metal, or make a real gap far too wide: in one of our tests three times the measured one.", "Coordinates of k are in the reciprocal axes of the conventional cell.", "The remaining notes are on the crystal's structure and ground state.", "Without a U, r²SCAN can turn an insulating sulfide or selenide with moments into a metal, as r²SCAN did GaV₄S₈ in our tests, though most such metals had no gap in HSE06 either.", "r²SCAN can give a metal moments that are too large, or that the real one lacks, and can choose the wrong order."], "structure": {"cell": {"a": 6.461, "b": 4.56, "c": 6.512, "beta": 116.78}, "sites": [["Co", "2a", 0, 0, 0], ["Mn", "2d", 0.5, 0, 0.5], ["S", "4e", 0.1936, 0.1962, 0.8124], ["S", "4e", 0.3139, 0.691, 0.1915]], "relaxed_in": "r²SCAN", "starting_structure": "a calculated one from the Alexandria database"}, "values": {"band_gap_eV": 0.36, "gap_type": "indirect", "valence_top_at": "near k = (0.14, 0.4, 0.1)", "conduction_bottom_at": "zone-boundary point k = (0.5, 0, 0)", "least_direct_gap_eV": 0.55, "least_direct_gap_at": "near k = (0.42, 0, 0.09)"}, "ground_state": {"method": "r²SCAN", "program": "dft", "energy_above_hull_meV_per_atom": 112, "band_gap_eV": 0.0, "magnetic_order": "ferrimagnetic"}, "notes_on_the_results": {"notes": ["Both edges belong to the spin of the positive moments."]}, "run_times": {"this_property": ["HSE06 single point with band energies, 5 runs (12 atoms, 90 k-points, spin-polarised): from 65 s (bands at 11 k-points) to 92 s (bands at 18 k-points) on 16 vCPUs (AMD EPYC), summing to 6.5 min.", "PBEsol+U single point, 6 runs (12 atoms, 20 k-points, spin-polarised): 7 to 30 s each on 4 vCPUs (AMD EPYC), summing to 95 s.", "PBEsol+U search for the lowest filling of the orbitals (12 atoms, 20 k-points, spin-polarised, light settings): 80 s on 4 vCPUs (AMD EPYC).", "Together these used 1.9 vCPU-hours."]}}